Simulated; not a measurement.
{"formula": "ZnSnSbAs", "space_group": "R3m", "property": "surface energy and work function", "of": {"face": "(0 0 0 1)", "terminations": ["Zn, with As at 0.36 Å beneath it as cut", "Sb, with Sn at 1.35 Å beneath it as cut"]}, "method": {"name": "r²SCAN+rVV10 on a slab", "program": "dft", "known_error": "In our r²SCAN tests, work functions were 0.2 eV too low on average and up to 0.7 (37 faces of 16 crystals), and five elements' mean surface energies within 21% of measurement; compounds' are untested."}, "notes": ["The surface stress is rough: in our test on one face of a metal, it went from 0.8 to 1.9 N/m with the mesh and the thickness.", "The cut breaks 6.4 Zn–Sb (2.79 Å) bonds per nm², for the two new faces together.", "The slab's two sides differ, so its energy and stress are their means, and any pair of numbers is in the order of the terminations.", "The slab is bare and stoichiometric. A learned potential (PET-OMat) chose its cut and starting positions, from which r²SCAN+rVV10 relaxed it, with its middle held. A reconstruction may have been missed, and no other thickness was tried.", "The values leave out spin–orbit coupling."], "caution": "Some of these results are doubtful; see the notes after them.", "structure": {"cell": {"a": 4.262, "c": 21.247}, "sites": [["Zn", "3a", 0, 0, 0], ["Sn", "3a", 0, 0, 0.4716], ["Sb", "3a", 0, 0, 0.8686], ["As", "3a", 0, 0, 0.3502]], "relaxed_in": "r²SCAN+rVV10", "starting_structure": "a calculated one from the Alexandria database", "slab": {"atoms": 8, "thickness_A": 14.2, "surface_cell": {"a": 4.26, "b": 4.26, "gamma": 120.0}}}, "values": {"mean_surface_energy_J_per_m2": 0.36, "work_function_eV": [3.28, 4.9], "mean_tensile_surface_stress_averaged_over_directions_N_per_m": 0.5, "outer_atoms_move_out_from_slab_middle_A": [{"Zn": -0.26}, {"Sb": 0.04}]}, "ground_state": {"method": "r²SCAN+rVV10", "program": "dft", "energy_above_hull_meV_per_atom": 40, "magnetic_order": "none"}, "notes_on_the_results": {"notes": ["The atoms of so soft a crystal can stay where the learned potential left them, with forces under the limit, so the outer atoms' moves are unsure.", "The remaining notes are on the crystal's structure and ground state.", "In r²SCAN+rVV10, a gap as narrow as this crystal's is often half the real one, or less."]}, "run_times": {"this_property": ["The learned potential PET-OMat, first guess at the structure, which DFT may not use (4 atoms): 8 s on 4 vCPUs (Intel Xeon).", "The learned potential PET-OMat, screening and relaxations of candidate slabs, 3 runs (at most 128 atoms): from 38 s (1 face) to 1.9 min (12 faces) on 16 vCPUs, summing to 3.2 min.", "r²SCAN+rVV10 relaxation in a fixed cell, 4 runs (cell with vacuum): from 13 s (8 atoms, 81 k-points, 5 steps) to 85 s (32 atoms, 25 k-points, 6 steps) on 16 vCPUs (AMD EPYC), summing to 3.3 min.", "r²SCAN+rVV10 single point, 4 runs: from 17 s (8 atoms, 169 k-points, cell with vacuum) to 96 s (4 atoms, 1,976 k-points) on 4 vCPUs (AMD EPYC), summing to 3.9 min.", "r²SCAN+rVV10 single point, 4 runs: from 38 s (16 atoms, 104 k-points, cell with vacuum) to 1.7 min (32 atoms, 56 k-points, cell with vacuum) on 16 vCPUs, summing to 3.9 min.", "Together these used 3.0 vCPU-hours.", "These runs were for 4 cuts of its faces together."]}}